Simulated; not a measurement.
{"formula": "Ti4O7", "space_group": "P-1", "property": "relaxed structure and ground state", "method": {"name": "r²SCANh", "program": "dft", "in_general": "The crystal is relaxed with density functional theory in a plane-wave PAW code, using r²SCANh, a hybrid of r²SCAN with a tenth of exact exchange, with spin. DFT starts from a learned potential's guess (PET-MAD or PET-OMat) where that lies near the starting structure, and from the starting structure too where the guess goes far. A few collinear magnetic orders are tried wherever a moment survives, and the relaxation keeps the starting symmetry unless such an order lowers it. All this is at 0 K, for perfectly ordered crystals, without zero-point energy, spin–orbit coupling, a Hubbard U or long-range dispersion forces. Here r²SCAN relaxes each crystal first and searches its magnetic orders. r²SCANh then relaxes it again on a coarser k-mesh, and its energy is corrected to the usual mesh by the change that r²SCAN shows between the two. That leaves an error of about 2 meV per atom in an insulator, and up to 20 in a metal. Where both functionals give a crystal no moments and a gap of over 0.15 eV, and r²SCAN shows that the coarser mesh displaces its structure, that is corrected in the same way."}, "caution": "Some of these results are doubtful; see the notes after them.", "values": {"volume_Å3_per_atom": 10.54, "density_g_per_cm3": 4.35, "band_gap_eV": 0.92, "least_direct_gap_eV": 1.02, "magnetic_order": "antiferromagnetic", "net_spin_moment_μB_per_formula_unit": 0.0, "largest_atomic_spin_moment_μB": 0.5}, "structure": {"cell": {"a": 5.608, "b": 6.909, "c": 7.114, "alpha": 64.04, "beta": 70.89, "gamma": 74.75}, "sites": [["Ti", "2i", 0.1745, 0.1064, 0.2579], ["Ti", "2i", 0.202, 0.094, 0.7593], ["Ti", "2i", 0.2692, 0.6275, 0.5936], ["Ti", "2i", 0.2902, 0.6307, 0.0932], ["O", "2i", 0.0295, 0.1674, 0.5222], ["O", "2i", 0.0849, 0.383, 0.763], ["O", "2i", 0.1751, 0.7777, 0.8015], ["O", "2i", 0.2029, 0.9459, 0.0691], ["O", "2i", 0.354, 0.3372, 0.0856], ["O", "2i", 0.3979, 0.5297, 0.3471], ["O", "2i", 0.4574, 0.8971, 0.3705]], "relaxed_in": "r²SCANh", "starting_structure": "a measured one from the Crystallography Open Database", "before_relaxation": {"space_group": "P-1", "cell": {"a": 5.594, "b": 6.913, "c": 7.13, "alpha": 64.09, "beta": 70.98, "gamma": 75.32}, "sites": [["Ti", "2i", 0.1813, 0.0987, 0.2582], ["Ti", "2i", 0.1875, 0.1005, 0.7573], ["Ti", "2i", 0.2826, 0.6281, 0.5915], ["Ti", "2i", 0.2828, 0.6319, 0.0892], ["O", "2i", 0.0271, 0.1692, 0.5218], ["O", "2i", 0.0862, 0.3862, 0.7631], ["O", "2i", 0.1762, 0.7792, 0.8001], ["O", "2i", 0.2091, 0.9468, 0.0622], ["O", "2i", 0.3536, 0.3404, 0.083], ["O", "2i", 0.3915, 0.5318, 0.3456], ["O", "2i", 0.4602, 0.8956, 0.373]]}}, "measured": ["Measured at an unlisted temperature: a = 5.594 Å, b = 6.913 Å, c = 7.130 Å, α = 64.09°, β = 70.98° and γ = 75.32° (Hodeau and Marezio, Journal of Solid State Chemistry, 1979; COD 1008049). The relaxed volume is 0.3% smaller. In the measured cell, the relaxed fractional coordinates put every atom within 0.09 Å of its measured place."], "notes_on_the_results": {"notes": ["Relaxed Ti₄O₇: space group P-1, 22 atoms in the primitive cell, 10.54 Å³ per atom, 4.35 g/cm³", "Neighbours: Ti1, Ti2, Ti3 and Ti4 have 6 O at 1.83 to 2.22 Å [TiO₆ octahedron, uneven bonds, angles 75 to 106°]. O1, O3 and O4 have 4 Ti at 1.97 to 2.22 Å. O2, O5 and O6 have 3 Ti at 1.84 to 2.02 Å. O7 has 3 Ti (1 at 1.83, 1 at 1.97 and 1 at 2.11 Å). The shortest Ti–Ti distance is 2.87 Å.", "Formation energy: −3.306 eV per atom, from hcp Ti (space group P6_3/mmc) and O₂ molecules.", "Magnetism: antiferromagnetic, with no net moment. Spins are opposed in all of the Ti1–Ti2 pairs at 2.87 Å and in none of the Ti2–Ti4 pairs at 3.07 Å. The spins form (010) layers 1.2 to 3.2 Å apart, three up and three down. The moments within atomic spheres, whose radii are about 0.4 of each atom's shortest bond and so grow with it, are Ti1 ±0.37 and ±0.20; Ti2 ±0.50 and ±0.01; Ti3 ±0.49 and ±0.25; Ti4 ±0.49 and ±0.11 μB. r²SCAN searched the magnetic orders from 43 collinear starts. r²SCANh ran two states with opposed spins, and the lowest was then relaxed in it, as were parallel spins. In r²SCANh it lies 4.6 meV per magnetic atom below them. In r²SCAN itself, the best order with opposed spins lies 4.2 meV per magnetic atom below parallel spins.", "This state shifts atoms by up to 0.05 Å, which is averaged out in the structure above. Before that averaging, half of Ti3 has 6 O at 1.84 to 2.20 Å and half has 6 O at 1.99 to 2.05 Å; half of Ti2 has 6 O at 1.85 to 2.23 Å and half has 6 O at 1.82 to 2.21 Å; half of Ti4 has 6 O at 1.86 to 2.10 Å and half has 6 O at 1.88 to 2.11 Å.", "r²SCAN had relaxed the crystal to 10.55 Å³ per atom.", "The first relaxation, in r²SCAN, ended with no gap, so r²SCANh was also started from the starting structure. That start ended within 4 meV per atom of the first, which is too near to rank them on these k-meshes. The first one's result is given.", "Band gap (r²SCANh): 0.92 eV, indirect. The least direct gap is 1.02 eV. That is in the zone of the magnetic cell, which is twice as large as the crystal's primitive cell and folds its bands. On this structure r²SCAN's gap is 0.17 eV, and its least direct gap is 0.27 eV."]}, "run_times": {"this_calculation": ["The learned potential PET-MAD, first guess at the structure, which DFT may not use (22 atoms): 12 s on 4 vCPUs (AMD EPYC).", "r²SCAN single point, 115 runs: from 5 s (22 atoms, 96 k-points, light settings) to 12 min (44 atoms, 216 k-points, spin-polarised) on 16 vCPUs, summing to 3.1 h.", "r²SCAN single point, 6 runs (22 atoms, 24 k-points, spin-polarised): 29 to 75 s each on 4 vCPUs (Intel Xeon), summing to 5.6 min.", "r²SCAN relaxation, 4 runs (spin-polarised): from 2.7 min (22 atoms, 175 k-points, 2 steps) to 7.5 min (22 atoms, 175 k-points, 13 steps) on 16 vCPUs, summing to 22 min.", "r²SCAN+U single point, 107 runs: from 5 s (22 atoms, 64 k-points, light settings) to 9.2 min (44 atoms, 30 k-points, spin-polarised, light settings) on 16 vCPUs, summing to 3.6 h.", "r²SCAN+U single point, 2 runs (22 atoms, 24 k-points, spin-polarised, light settings): 19 to 46 s each on 4 vCPUs (AMD EPYC).", "r²SCAN+U search for the lowest filling of the orbitals, 3 runs (22 atoms, 12 k-points, spin-polarised, light settings): 29 s to 6.5 min each on 4 vCPUs, summing to 9.7 min.", "r²SCAN+U search for the lowest filling of the orbitals (22 atoms, 12 k-points, spin-polarised, light settings): 48 s on 16 vCPUs (AMD EPYC).", "r²SCANh single point, 18 runs (spin-polarised): from 4.6 min (22 atoms, 24 k-points) to 31 min (44 atoms, 12 k-points) on 16 vCPUs, summing to 5.0 h.", "r²SCANh single point, 2 runs (44 atoms, 24 k-points, spin-polarised): 7.0 to 17 min each on 32 vCPUs.", "PBEsol+U single point, 16 runs (spin-polarised): from 12 s (22 atoms, 12 k-points) to 84 s (44 atoms, 6 k-points) on 4 vCPUs, summing to 12 min.", "PBEsol+U search for the lowest filling of the orbitals, 8 runs (spin-polarised, light settings): from 58 s (22 atoms, 12 k-points) to 14 min (44 atoms, 6 k-points) on 4 vCPUs, summing to 43 min.", "r²SCANh relaxation, 8 runs (spin-polarised): from 33 min (22 atoms, 24 k-points, 13 steps) to 2.0 h (44 atoms, 12 k-points, 14 steps) on 16 vCPUs, summing to 9.0 h.", "r²SCAN single point with band energies, 2 runs (44 atoms, 216 k-points, spin-polarised): 7.1 min (bands at 22 k-points) and 11 min (bands at 133 k-points) on 16 vCPUs (Intel Xeon).", "r²SCANh single point with band energies, 2 runs (44 atoms, 24 k-points, bands at 1 k-point, spin-polarised): 8.5 to 12 min each on 32 vCPUs.", "Together these used 371 vCPU-hours."]}}